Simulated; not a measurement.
{"formula": "MnCu4In", "space_group": "F-43m", "property": "magnetic ground state among collinear orders", "method": {"name": "r²SCAN", "program": "dft", "known_error": "On metals of V to Ni other than oxides and halides in our tests, it told rightly whether a magnet has a net moment or is an antiferromagnet in 82 of 96, made strong magnets' net moments 14% too large on average, and gave moments to 13 of 22 that have no magnetic order. Its competing phases and elements may have used any of our builds. Put on one zero, their energies agreed within 0.13 meV per atom in nine of ten, but about one magnetic run in fifty ended in another state."}, "notes": ["The moments are spins alone, and a site's is that within a sphere whose radius is about 0.4 of its atom's shortest bond.", "The polarisation is averaged over about 0.1 eV.", "Moments that are too large can reverse the polarisation's sign, as they do in iron.", "In our tests r²SCAN made most magnetic metals' net moments too large, a few by over half. A weak moment can be several times too large, and even a large one may not be real."], "caution": "Some of these results are doubtful; see the notes after them.", "values": {"magnetic_order": "ferromagnetic", "kind_of_order_is_decided_in_this_method": true, "net_moment_μB_per_formula_unit": 4.19, "magnetisation_T": 0.59, "site_moments_μB": {"Mn": 4.21, "In": -0.06}, "spin_polarisation_at_fermi_level_percent": 30, "list_of_orders": [{"order": "parallel spins", "energy_meV_per_magnetic_atom": 0}, {"order": "spins opposed in 1/4 of the Mn–Mn pairs at 4.89 Å and half at 6.91 Å", "energy_meV_per_magnetic_atom": 30}, {"order": "spins opposed in 2/3 of the Mn–Mn pairs at 4.89 Å and 1/3 at 6.91 Å", "energy_meV_per_magnetic_atom": 45}, {"order": "spins opposed in half of the Mn–Mn pairs at 4.89 Å and all at 6.91 Å", "energy_meV_per_magnetic_atom": 55}]}, "measured": ["Measured on Cu4InMn (P63mc): ordered moment 4.5 μB (for Mn, at 22 K, by neutron diffraction)."], "structure": {"cell": {"a": 6.91}, "sites": [["Mn", "4a", 0, 0, 0], ["Cu", "16e", 0.6254, 0.6254, 0.6254], ["In", "4c", 0.25, 0.25, 0.25]], "relaxed_in": "r²SCAN", "starting_structure": "a calculated one from the Alexandria database"}, "ground_state": {"method": "r²SCAN", "program": "dft", "energy_above_hull_meV_per_atom": 0}, "notes_on_the_results": {"notes": ["By their coarse meshes of k-points, the list's energies can be several meV off.", "This is the lowest state found from five collinear starts. The list's distances and energies, per Mn, are from rougher runs with fewer k-points, on the structure relaxed from parallel spins. With the two compared states relaxed and with the full k-points, the best other state of short period (spins opposed in half of the pairs at 4.89 Å and all at 6.91 Å) lies 68 meV per Mn higher. An order that turns over less often, as with two layers up and two down, or unevenly, as with one spin in four, lies closer to parallel spins, at +30 meV per Mn in the rougher runs, but isn't counted as the best other state. At least one more order whose period is longer than the shortest in its direction lies closer too, and isn't counted either. The list leaves out further states, from +86 up."]}}